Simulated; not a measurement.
{"formula": "Rb4K2Fe2O5", "space_group": "C2/m", "property": "dielectric response", "method": {"name": "r²SCAN+U (U = 2.5 eV on Fe) finite displacements for the vibrations and the Born charges, by forces and Berry phases, and HSE06 perturbation theory for the electronic permittivity, at 0 K, in its magnetic order", "program": "dft", "known_error": "In our tests of this method on magnetic insulators in which HSE06 gave a value, most of them with a U, the electronic permittivity was typically 5% from the measured one (12 crystals, whose mean errors reached 10%), and the static one typically 7% (15, many measured at room temperature, whose mean errors reached 21%)."}, "notes": ["Perturbation theory here doesn't take r²SCAN with spin, so the electronic permittivity is HSE06's, on the same structure.", "The indices and the reflectance, at normal incidence, hold well below the gap and above the vibrations, and the polarisability is by Clausius and Mossotti's relation. A single permittivity is a mean over directions, and the single index and the reflectance follow from the mean electronic permittivity. The principal indices are listed lowest first, and the birefringence is their spread.", "Tensors have x along a and y in the plane of a and b, and a Born tensor is that of the atom at its site's listed position, with a row for each direction of the field. An element's sites are numbered in the structure's order.", "The listed frequencies are harmonic, at Γ and transverse, with each degenerate set given once. Stability away from Γ wasn't calculated.", "The remaining notes are on the crystal's structure and ground state.", "In our tests on oxides, the gap in r²SCAN with a U missed measured ones by 0.5 eV on average, and was about as often too wide as too narrow.", "r²SCAN+U can choose the wrong magnetic order, or give one to a crystal that really has none."], "values": {"static_permittivity": 9.94, "electronic_permittivity": 3.05, "ionic_permittivity": 6.89, "refractive_index": 1.75, "principal_refractive_indices": [1.714, 1.746, 1.778], "birefringence": 0.064, "reflectance_below_the_gap": 0.074, "electronic_polarisability_Å3_per_formula_unit": 27.0, "static_permittivity_tensor": [[10.3, 0, 0.7], [0, 9.27, 0], [0.7, 0, 10.3]], "electronic_permittivity_tensor": [[3.1, 0, -0.06], [0, 2.94, 0], [-0.06, 0, 3.1]], "born_charges_e": [{"site": "Rb1", "mean": 1.13, "tensor": [[1.06, 0, -0.05], [0, 1.29, 0], [0, 0, 1.04]]}, {"site": "Rb2", "mean": 1.2, "tensor": [[1.31, 0, 0], [0, 1.01, 0], [0, 0, 1.27]]}, {"site": "K", "mean": 1.13, "tensor": [[1.11, 0, 0.02], [0, 1.13, 0], [-0.03, 0, 1.16]]}, {"site": "Fe", "mean": 1.09, "tensor": [[0.74, 0, 1.42], [0, 1.91, 0], [1.41, 0, 0.63]]}, {"site": "O1", "mean": -1.69, "tensor": [[-1.84, 0, -1.3], [0, -1.42, 0], [-1.32, 0, -1.81]]}, {"site": "O2", "mean": -1.85, "tensor": [[-1.65, -0.41, -0.37], [-0.31, -2.31, -0.24], [-0.36, -0.31, -1.6]]}], "infrared_active_frequencies_cm-1": [40, 54, 65, 66, 95, 110, 124, 151, 154, 177, 182, 204, 204, 243, 267, 567, 585, 683], "permittivity_that_each_adds": [1.19, 0.56, 1.05, 0.11, 0.65, 0.13, 0.56, 0.3, 0.45, 0.22, 0.29, 0.5, 0.0, 0.34, 0.13, 0.16, 0.21, 0.05], "other_optical_frequencies_cm-1": [46, 61, 64, 90, 90, 94, 117, 123, 134, 152, 155, 195, 202, 219, 247, 280, 578, 614], "highest_polar_longitudinal_frequency_cm-1": 706}, "structure": {"cell": {"a": 6.903, "b": 11.776, "c": 6.854, "beta": 90.56}, "sites": [["Rb", "4g", 0, 0.2421, 0], ["Rb", "4i", 0.3336, 0, 0.6815], ["K", "4h", 0, 0.2213, 0.5], ["Fe", "4i", 0.1978, 0, 0.195], ["O", "2a", 0, 0, 0], ["O", "8j", 0.2048, 0.3626, 0.712]], "relaxed_in": "r²SCAN+U (U = 2.5 eV on Fe)", "starting_structure": "a calculated one from the Open Quantum Materials Database"}, "ground_state": {"method": "r²SCAN+U", "program": "dft", "energy_above_hull_meV_per_atom": 0, "magnetic_order": "antiferromagnetic"}, "notes_on_the_results": {"notes": ["Of the 6.89 that the ions add to the mean permittivity, 1.19 comes from the vibration at 40 cm⁻¹ (kinetic energy 76% O, 11% Fe and 11% Rb), 1.05 from that at 65 cm⁻¹ (80% Rb and 10% Fe) and 0.65 from that at 95 cm⁻¹ (47% Rb, 36% K and 16% O). The polar vibrations' mean frequency, weighted by what each adds and taken over inverse squares, is 70 cm⁻¹.", "The lowest optical vibration's kinetic energy is 76% O, 11% Fe and 11% Rb, and the highest one's 94% O.", "The structure's symmetry forbids piezoelectricity.", "For comparison, the crystal was relaxed again and calculated wholly in PBEsol, with a U of 3.5 eV on Fe. Its volume there is 2.1% smaller. Its gap on the k-mesh is then 1.78 eV. That gives a mean electronic permittivity of 3.46 and a static one of 11.6, with the lowest vibration at 35 cm⁻¹. That relaxation, and any run in PBEsol with phonons or Berry phases, count in this record's times, but not in its values."]}, "run_times": {"this_property": ["r²SCAN+U finite-difference Γ-point phonons with their ground state (26 atoms, 36 k-points, spin-polarised): 5.4 min on 16 vCPUs (AMD EPYC).", "r²SCAN+U single point with Berry-phase polarisation, 23 runs (26 atoms, 75 k-points, spin-polarised): 14 s to 2.6 min each on 16 vCPUs, summing to 24 min.", "HSE06 single point (26 atoms, 8 k-points, spin-polarised): 5.7 min on 16 vCPUs (AMD EPYC).", "HSE06 DFPT permittivity and Born charges with their ground state (26 atoms, 8 k-points, further k-points of its own for the field's response, spin-polarised): 11 min on 32 vCPUs (Intel Xeon).", "PBEsol+U single point, 2 runs (26 atoms, 16 k-points, spin-polarised): 22 to 25 s each on 4 vCPUs (AMD EPYC).", "PBEsol+U single point (26 atoms, 72 k-points, spin-polarised): 21 s on 16 vCPUs (AMD EPYC).", "PBEsol+U search for the lowest filling of the orbitals (26 atoms, 6 k-points, spin-polarised, light settings): 11 s on 4 vCPUs (AMD EPYC).", "PBEsol+U relaxation (26 atoms, 16 k-points, spin-polarised, 5 steps): 15 s on 16 vCPUs (AMD EPYC).", "PBEsol+U single point with band energies, 2 runs (26 atoms, 72 k-points, spin-polarised): 18 s (bands at 5 k-points) and 38 s (bands at 74 k-points) on 16 vCPUs (AMD EPYC).", "PBEsol+U DFPT Γ-point phonons, permittivity and Born charges with their ground state (26 atoms, 36 k-points, further k-points of its own for the field's response, spin-polarised): 3.5 min on 16 vCPUs (AMD EPYC).", "Together these used 17 vCPU-hours."]}}